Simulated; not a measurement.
{"formula": "Cs2PaI4Cl2", "space_group": "C2/m", "property": "band gap", "method": {"name": "HSE06, without phonons or spin–orbit coupling", "program": "dft", "known_error": "We have no test on such magnets, and in our tests on four magnetic dioxides of actinides HSE06 missed the measured gap by 0.3 eV on average."}, "notes": ["Spin–orbit coupling, which is left out, splits a partly filled f shell, and may change this gap markedly.", "Coordinates of k are in the reciprocal axes of the conventional cell.", "The remaining notes are on the crystal's structure and ground state.", "Few compounds of Pa have been made, so a missing competing phase is likelier than usual.", "A partly filled 5f shell has several states in r²SCAN, and a calculation can end in one that is up to 0.1 eV per atom above the lowest, with another gap and another ranking of the magnetic orders.", "r²SCAN puts the filled 5f levels of protactinium too high and the empty ones too low, so the real gap may be much wider than r²SCAN's, as it was by 1.5 to 2 eV in our tests of three dioxides.", "r²SCAN+rVV10 can choose the wrong magnetic order, or give one to a crystal that really has none."], "caution": "The crystal's structure or ground state is in some doubt; see the notes after the results.", "structure": {"cell": {"a": 13.462, "b": 8.423, "c": 6.688, "beta": 97.75}, "sites": [["Cs", "4i", 0.3418, 0, 0.7069], ["Pa", "2a", 0, 0, 0], ["I", "8j", 0.104, 0.2572, 0.7835], ["Cl", "4i", 0.1503, 0, 0.2887]], "relaxed_in": "r²SCAN+rVV10", "starting_structure": "a calculated one from the Alexandria database"}, "values": {"band_gap_eV": 3.23, "gap_type": "direct", "valence_top_at": "zone-boundary point k = (0.5, 0.5, 0)", "conduction_bottom_at": "zone-boundary point k = (0.5, 0.5, 0)", "least_direct_gap_eV": 3.23, "band_gap_with_spin_orbit_eV": null}, "ground_state": {"method": "r²SCAN+rVV10", "program": "dft", "energy_above_hull_meV_per_atom": 11, "band_gap_eV": 1.12, "band_gap_with_spin_orbit_eV": 0.92, "magnetic_order": "ferromagnetic", "kind_of_order_is_decided_in_this_method": false}, "notes_on_the_results": {"notes": ["Both edges belong to the majority spin.", "HSE06 with spin–orbit coupling isn't set up here for magnets. The change that the coupling makes in r²SCAN+rVV10 would leave a gap of 3.03 eV, but what it does to this partly filled shell there needn't hold in HSE06.", "The remaining notes are on the crystal's structure and ground state.", "The ground state's moments on protactinium are the spins alone, without the orbital moments that spin–orbit coupling brings. The real moments on protactinium, and their order, may be quite different, or they may vanish.", "The magnetic order is undecided, since the lowest states are too close to rank with confidence.", "The gap depends on the order: in r²SCAN+rVV10 and on the same k-points, another state, with opposed spins and no net moment, has a gap that is 0.06 eV wider."]}, "run_times": {"this_property": ["HSE06 single point with band energies, 2 runs (9 atoms, 3×3×3 k-mesh, bands at 7 k-points, spin-polarised): 3.6 to 4.8 min each on 16 vCPUs.", "PBEsol+U single point, 2 runs (9 atoms, 9 k-points, spin-polarised): 15 to 22 s each on 4 vCPUs (Intel Xeon).", "PBEsol+U search for the lowest filling of the orbitals (9 atoms, 9 k-points, spin-polarised, light settings): 36 s on 4 vCPUs (Intel Xeon).", "Together these used 2.3 vCPU-hours."]}}